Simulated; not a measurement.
{"step": "a step that breaks Ge92–Ge97 and N194–H197 and forms Ge93–H197 and Ge97–N194, which the search gave in place of Ge• + NH₃ → Ge–NH₂ + H", "site": "a dangling bond on Ge, backed by three Ge", "place": "0.9 Å into the Ge from interface 1, Ge(001) under GeO₂", "stack": "GeO₂ on Ge(001)", "model": "The clean cell has 193 atoms and is 11.4 × 11.4 Å in the plane. It repeats 18 Å of Ge and 11 Å of amorphous GeO₂, with no vacuum. In the plane the Ge has r²SCAN's lattice constant (a = 5.677 Å). The film is one small, fully bonded network of about 3.6 g/cm³, which stands in for the glass. The channel's atoms with one, two and three bonds to O number 4, 4 and 0 at interface 1, and 1, 4 and 3 at interface 2. The cell is one of 48 networks that were annealed by switching bonds under a model of springs, with six H atoms on chosen sorts of site. The learned potential PET-MAD relaxed the lowest, and r²SCAN chose among eight for a low energy, a clean gap, a small field in the channel and a usual density. The cell was aged until 47 anneals and pushes with PET-MAD proposed nothing that r²SCAN put 0.01 eV lower. r²SCAN then relaxed its atoms and its period. A real interface has many local structures, and this is only one.", "method": "Plane-wave PAW DFT in our DFT code, with waves that fade out about a cutoff of 510 eV and end at 561, the one k-point (¼, ¼, ¼) and 0.01 eV of Gaussian smearing. A model of springs sketched routes for this step, with its possible partners and the sides from which they meet. PET-MAD and another learned potential followed those, and proposed 8 routes. The meta-GGA r²SCAN took a single point at each one's top, and relaxed the ends of each, with all atoms free in a fixed lattice. It ran a climbing-image nudged elastic band of five inner images on 3 of them, and the one with about the lowest top is given, with a preference for the named bonds and for low ends. The screened hybrid HSE06 then relaxed that route's ends and band again. The values in the double range-separated hybrid HISS and the long-range corrected hybrid LC-ωPBE are single points on HSE06's structures. The values in r²SCAN+rVV10 and the GGA RPBE are single points on r²SCAN's structures. The periodic images of each stage's fitted dipole are removed by this study's own model of layered dielectrics. Every functional's start, top and end were solved with a search for lower electronic states. This is one step at one site of one model, and another mechanism can be lower. The energies have no vibrations, tunnelling or temperature.", "known_errors": "Against 10 measured activation energies of H₂'s reaction with dangling bonds and of the H's loss, with zero-point terms, HSE06 was 0.35 eV off on average (16% of their size). That missed our marks, but beat predicting no change between like cases. The others' mean misses were: HISS 0.36 eV (17%), r²SCAN 0.39 eV (18%). At the Si and Ge of a channel, its barriers counted from H₂ in the gas were on average 0.33 eV too low (21%), and its energies to free an H atom 0.48 eV too high (18%). Some of the measured barriers count from H₂ dissolved in the oxide, which could move that first error by 0.1 eV (6%) either way. Those are all in Si, SiGe, SiC or SiO₂, and no other material's, passivant's or step's energy was checked. In 162 cases drawn at random, a wider search from another seed found a top over 0.1 eV lower in r²SCAN for 11, by up to 1.05 eV (65% of its barrier). In 124 cases, VASP's r²SCAN barrier on the same structures differed by 0.01 eV on average (0.9%). A site alone was relaxed once from the clean stack's structure, with no search for lower forms. ", "notes": ["The path was begun for the named step, so a more direct one between these ends can be much lower.", "In HSE06 and r²SCAN the step between the relaxed ends differs from its name, as Ge92–Ge97 also breaks, Ge97–N194 also forms and Ge93–N194 is parted at both ends.", "In HSE06 and r²SCAN the H that is given off ends bonded to Ge93, and not as a free atom.", "In HSE06 the program warned that an end may lie above its minimum, which would make the barrier from it too low.", "In HSE06 and r²SCAN an atom over 5 Å away moves by over 0.4 Å between the ends, so the energies may include a change in the stack itself.", "In HSE06 the path passes a well of at least 0.36 eV, so it is more than one step, and only one of its tops was climbed.", "In r²SCAN the path passes a well of at least 0.35 eV, so it is more than one step, and only one of its tops was climbed.", "In HSE06, HISS, LC-ωPBE, r²SCAN, r²SCAN+rVV10 and RPBE the end has a hole in the stack's own bands, or on atoms further from the site. Its energy then may depend on this thin cell, so no barrier or reaction energy uses it."], "conventions": "The reaction energy is the end's less the start's. Each is this route's own local minimum, with the reactants or the products side by side, and their lowest form can lie well under it. Atoms keep their numbers in the clean stack, but for added ones and the site's own H, which follow those, and z runs across the layers. Each near atom is given in one periodic image, so a bond may cross the cell's edge. An IAO charge is an atom's charge in our DFT code's intrinsic atomic orbitals.", "bonds_in_HSE06": {"broken": ["Ge92–Ge97", "N194–H197"], "formed": ["Ge93–H197", "Ge97–N194"]}, "barrier_eV": {"HSE06": 2.38, "HISS": 2.26, "LC-ωPBE": 2.18, "r²SCAN": 2.34, "r²SCAN+rVV10": 2.35, "RPBE": 2.54}, "eV over the neutral dangling bond alone and NH₃ in the gas": {"start": {"HSE06": -0.22, "HISS": -0.22, "LC-ωPBE": -0.16, "r²SCAN": -0.5, "r²SCAN+rVV10": -0.77, "RPBE": 0.19}, "top": {"HSE06": 2.16, "HISS": 2.04, "LC-ωPBE": 2.01, "r²SCAN": 1.84, "r²SCAN+rVV10": 1.58, "RPBE": 2.73}}, "agreement_of_the_functionals": {"spread_of_the_barrier": "0.36 eV, or 15% of HSE06's barrier"}, "paths": {"HSE06": {"distance_along_it_angstrom": [0.0, 2.59, 4.88, 6.56, 8.61, 10.89, 13.11], "uncorrected_energy_eV": [0.0, 0.31, 0.4, 0.04, 2.38, 2.14, 1.01], "lengths_angstrom": {"Ge92–Ge97": [2.5, 2.48, 2.49, 2.45, 2.46, 2.62, 3.38], "Ge93–N194": [4.59, 3.82, 2.76, 2.15, 2.78, 3.11, 3.72], "Ge93–H197": [4.35, 3.48, 3.08, 2.67, 1.57, 1.53, 1.53], "Ge97–N194": [4.03, 3.76, 3.14, 3.11, 3.19, 2.2, 1.87], "N194–H197": [1.01, 1.01, 1.01, 1.01, 1.69, 2.72, 3.63]}}, "r²SCAN": {"distance_along_it_angstrom": [0.0, 2.88, 5.39, 6.67, 8.77, 11.09, 13.21], "uncorrected_energy_eV": [0.0, 0.43, 0.2, 0.08, 2.33, 1.45, 0.87], "lengths_angstrom": {"Ge92–Ge97": [2.5, 2.49, 2.47, 2.44, 2.46, 2.95, 3.37], "Ge93–N194": [4.57, 3.69, 2.42, 2.16, 2.8, 3.1, 3.71], "Ge93–H197": [4.33, 3.41, 2.83, 2.71, 1.57, 1.53, 1.53], "Ge97–N194": [4.04, 3.66, 3.11, 3.11, 3.25, 1.83, 1.88], "N194–H197": [1.02, 1.02, 1.01, 1.01, 1.72, 2.72, 3.61]}}}, "hydrogen's_vibrations_in_r²SCAN": {"moving_atoms_with_all_others_held": ["H197"], "harmonic_modes_per_cm": {"start": [1049, 1228, 3374], "top": ["791i", 642, 1765], "end": [525, 591, 2119]}, "zero_point_energy_to_add_eV": {"barrier": {"H": -0.201, "D": -0.142}, "reverse_barrier": {"H": -0.051, "D": -0.036}, "reaction_energy": {"H": -0.15, "D": -0.106}}}, "rates": {"about": "Estimates as (kT/h) exp(−barrier/kT), with any zero-point term above, and with no entropy or tunnelling. They are for atoms that already lie as at that end, so the supply of a reactant isn't in them. A barrier under 0.15 eV has none, nor has a path with no top between its ends, or an end that is held or that lies over a dip. The isotope ratio is from the harmonic partition functions of the modes above. An error of 0.1 eV is a factor of 18 at 125 °C, and of 6 at 400 °C.", "forward at 125 °C": {"log10_per_second": {"HSE06": -14.7, "HISS": -13.1, "LC-ωPBE": -12.1, "r²SCAN": -14.2, "r²SCAN+rVV10": -14.3, "RPBE": -16.7}, "spread_in_decades": 4.6, "rate_over_that_with_D_for_every_moving_H": 5.3}, "forward at 400 °C": {"log10_per_second": {"HSE06": -3.2, "HISS": -2.3, "LC-ωPBE": -1.7, "r²SCAN": -2.9, "r²SCAN+rVV10": -2.9, "RPBE": -4.4}, "spread_in_decades": 2.7, "rate_over_that_with_D_for_every_moving_H": 2.7}}, "electrons_in_HSE06": {"gap of Ge, eV": 0.67, "start": {"iao_charges": {"N194": -0.72, "H195": 0.34, "H196": 0.34, "H197": 0.32, "Ge93": 0.02}, "hirshfeld_spins": {"Ge93": 0.52}, "localised orbitals over the valence edge of Ge": [{"eV": -0.56, "spin": "up", "filling": 1.0, "largest_shares": {"Ge93": 0.29, "Ge79": 0.05}}, {"eV": 0.58, "spin": "down", "filling": 0.0, "largest_shares": {"Ge93": 0.34}}]}, "top": {"iao_charges": {"N194": -0.65, "H195": 0.29, "H196": 0.29, "H197": 0.04, "Ge93": 0.06}, "hirshfeld_spins": {"N194": 0.65, "Ge93": 0.12}}, "end": {"iao_charges": {"N194": -0.82, "H195": 0.32, "H196": 0.32, "H197": -0.03, "Ge93": 0.03}, "hirshfeld_spins": {"Ge83": 0.1, "Ge92": 0.07, "Ge89": 0.07, "Ge84": 0.06}}}, "ends_in_HSE06": {"start": [{"atom": "N194", "bonds_angstrom": {"H197": 1.014, "H195": 1.015, "H196": 1.016, "Ge122": 2.084}, "bond_angles_degrees": [106.1, 108.2, 108.7, 108.8, 109.3, 115.3]}, {"atom": "H195", "bonds_angstrom": {"N194": 1.015}}, {"atom": "H196", "bonds_angstrom": {"N194": 1.016}}, {"atom": "H197", "bonds_angstrom": {"N194": 1.014}}, {"atom": "Ge93", "bonds_angstrom": {"Ge87": 2.415, "Ge97": 2.464, "Ge82": 2.464}, "bond_angles_degrees": [108.0, 109.1, 111.1]}], "end": [{"atom": "N194", "bonds_angstrom": {"H195": 1.015, "H196": 1.019, "Ge97": 1.867, "Ge122": 2.318}, "bond_angles_degrees": [106.2, 106.2, 106.8, 108.6, 113.9, 114.5]}, {"atom": "H195", "bonds_angstrom": {"N194": 1.015}}, {"atom": "H196", "bonds_angstrom": {"N194": 1.019}}, {"atom": "H197", "bonds_angstrom": {"Ge93": 1.531}}, {"atom": "Ge93", "bonds_angstrom": {"H197": 1.531, "Ge87": 2.405, "Ge97": 2.434, "Ge82": 2.469}, "bond_angles_degrees": [97.9, 102.2, 105.9, 110.2, 113.0, 124.4]}]}, "near_atoms_in_HSE06_angstrom": {"start": {"H197": [0.01, -2.25, 2.93], "Ge93": [-0.79, -0.69, -1.05], "N194": [0.99, -1.98, 2.98], "H195": [1.07, -1.01, 2.69], "H196": [1.29, -2.02, 3.94], "O182": [1.56, 1.56, 0.31], "Ge97": [-2.12, -2.16, 0.41], "O134": [-2.81, -0.82, 1.34], "Ge87": [0.51, -1.98, -2.62], "Ge94": [2.05, 2.32, -1.23], "Ge82": [-2.32, 0.76, -2.33], "Ge127": [1.43, 2.45, 1.8], "O139": [-1.16, 0.1, 3.47], "O133": [1.18, 1.34, 3.13], "O183": [-1.25, -3.19, 1.59], "O150": [1.59, -2.62, 0.31], "Ge118": [-2.8, -0.27, 2.98], "Ge86": [3.24, 0.73, -2.61], "O146": [3.4, -2.01, 2.64], "Ge112": [-0.26, 1.42, 4.14], "Ge122": [2.28, -3.15, 1.84], "Ge121": [-0.37, -4.71, 1.66], "O185": [1.26, -4.55, 2.25], "Ge92": [-3.9, -3.5, -0.72], "O186": [-1.18, -3.42, 4.62], "Ge124": [-2.42, -2.32, 5.27], "O152": [3.54, -0.67, 5.24], "Ge108": [-0.21, -0.36, 6.65], "O142": [1.18, -1.41, 6.41], "Ge103": [2.79, -0.77, 6.82]}, "top, those over 0.1 Å from the start": {"H197": [0.0, 0.0, 0.0], "N194": [0.68, -0.95, 1.22], "H195": [1.51, -0.36, 1.08], "H196": [0.17, -0.49, 1.97], "O182": [1.64, 1.73, 0.41], "Ge94": [2.11, 2.4, -1.17], "Ge127": [1.39, 2.59, 1.9], "O139": [-1.23, 0.23, 3.41], "O133": [1.17, 1.48, 3.23], "O183": [-1.4, -3.19, 1.66], "O150": [1.71, -3.47, 0.14], "O146": [2.94, -2.15, 2.5], "Ge122": [2.41, -3.62, 1.71], "Ge121": [-0.49, -4.66, 1.78], "O185": [1.09, -4.43, 2.51], "O152": [3.3, -0.58, 5.29], "O142": [1.12, -1.45, 6.66], "Ge103": [2.73, -0.79, 6.93]}, "end, those over 0.1 Å from the start": {"H197": [0.35, 0.39, -0.75], "Ge93": [-0.66, -0.67, -1.19], "N194": [0.4, -1.71, 2.22], "H195": [0.81, -0.79, 2.37], "H196": [0.04, -2.03, 3.12], "O182": [1.7, 1.63, 0.4], "Ge97": [-0.99, -1.75, 0.97], "O134": [-2.42, -0.8, 1.47], "Ge87": [0.49, -2.06, -2.77], "Ge94": [2.13, 2.36, -1.16], "Ge127": [1.41, 2.47, 1.89], "O139": [-1.28, 0.3, 3.72], "O183": [-1.44, -3.45, 1.21], "O150": [1.5, -2.89, 0.09], "O146": [2.98, -1.81, 2.55], "Ge112": [-0.22, 1.53, 4.29], "Ge122": [2.17, -3.12, 1.7], "Ge121": [-0.38, -4.8, 1.6], "O185": [1.15, -4.4, 2.35], "Ge92": [-3.78, -3.21, -0.24], "O152": [3.33, -0.55, 5.25], "Ge108": [-0.24, -0.32, 6.75], "O142": [1.11, -1.41, 6.6]}}, "other_routes_in_r²SCAN": ["Its top lies 0.03 eV under the given one's, and in it Ge93–N194 doesn't change as named.", "Its top lies 0.03 eV under the given one's, and in it Ge93–N194 doesn't change as named."], "run_times": ["r²SCAN relaxation in our DFT code (193 atoms): 119 s on 16 vCPUs (AMD EPYC).", "r²SCAN single point with a search for lower states in our DFT code, 5 runs (192 to 196 atoms): 159 to 547 s each on 16 vCPUs (AMD EPYC, Intel Xeon).", "sketches of the reaction's routes from a model of springs: 5 s on 2 vCPUs (Intel Xeon).", "searches for saddles and their ends with a learned potential, and not DFT (196 atoms): 123 s on one shared H100.", "r²SCAN single point in our DFT code, 8 runs (196 atoms): 125 to 272 s each on 16 vCPUs (AMD EPYC, AMD EPYC 9755, Intel Xeon).", "r²SCAN relaxation of a reaction's end in our DFT code, 19 runs (192 to 196 atoms): 236 to 2,040 s each on 16 vCPUs (AMD EPYC, AMD EPYC 9755, Intel Xeon).", "search of the reaction's routes with the learned potential PET-MAD (196 atoms): 922 s on 16 vCPUs (AMD EPYC).", "r²SCAN elastic band in our DFT code, 3 runs (196 atoms): 1,849 to 4,006 s each on 32 vCPUs (AMD EPYC, Intel Xeon).", "HSE06 relaxation in our DFT code (193 atoms): 317 s on 32 vCPUs (AMD EPYC).", "HSE06 single point with a search for lower states in our DFT code, 2 runs (192 to 193 atoms): 40 to 48 s each on one H200.", "HSE06 relaxation of a reaction's end in our DFT code, 2 runs (196 atoms): 456 to 495 s each on 32 vCPUs (AMD EPYC).", "HSE06 elastic band in our DFT code (196 atoms): 587 s on one H100.", "HSE06 single point with a search for lower states in our DFT code, 3 runs (196 atoms): 47 to 53 s each on one H100.", "HSE06 relaxation of a reaction's end in our DFT code (192 atoms): 31 s on one H200.", "HISS single point with a search for lower states in our DFT code, 3 runs (196 atoms): 60 to 68 s each on one H100.", "HISS single point with a search for lower states in our DFT code, 2 runs (192 to 193 atoms): 60 s each on one H200.", "RPBE single point with a search for lower states in our DFT code, 5 runs (192 to 196 atoms): 150 to 833 s each on 16 vCPUs (AMD EPYC, Intel Xeon).", "r²SCAN+rVV10 single point with a search for lower states in our DFT code, 5 runs (192 to 196 atoms): 277 to 544 s each on 16 vCPUs (AMD EPYC, Intel Xeon).", "LC-ωPBE single point with a search for lower states in our DFT code, 3 runs (196 atoms): 95 to 168 s each on one H100.", "LC-ωPBE single point with a search for lower states in our DFT code, 2 runs (192 to 193 atoms): 84 to 115 s each on one H200.", "r²SCAN displacements of hydrogen in our DFT code, 3 runs (196 atoms): 600 to 1,644 s each on 16 vCPUs (Intel Xeon)."]}